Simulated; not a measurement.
{"material": "amorphous SiO₂/largely crystalline HfO₂ with an oxide layer of 75% B and 25% Zr", "family": "dipole layers between amorphous silica and largely crystalline hafnia", "design": {"dopant": "B", "codopant": "Zr", "share": 25}, "added_cations_1e14_per_cm2": {"B": 5.44, "Zr": 1.81}, "method": "Learned potentials made this structure. NEP89 quenched the two films, and PET-MAD relaxed them, and then, with every mass set to 25 u, melted the middle of the stack at 5000 K, held it at 3200 K for 4.5 ps, cooled it to 1400 K in 9 ps and then to 100 K, and relaxed it. r²SCAN at 500 eV (PAW, Γ point, dipole correction) then relaxed it for up to 12 steps, towards 0.12 eV/Å. Atoms tagged 0 stayed where the potentials put them, and those tagged 2 moved as one body. The undoped stacks' and crystalline oxides' values were calculated beforehand in the DFT code, with the same PAW files. A threshold shift is the vacuum step of a blank, which is the same stack with a layer of HfO₂, less this stack's.", "check_against_measurements": "This method missed its check: for six elements, differences between mean shifts were 0.32 V off, where 0.25 was allowed and predicting no change gives 0.44. That supports a large change's direction, and not its size. The other quantities are unchecked. No measured shift was compared for B. No measured shift was compared for Zr.", "limits": "There is no silicon channel, gate metal or fixed charge, and the layer was put at the interface by hand. The potentials have no explicit long-range electrostatics. PET-MAD's energies favour large dipoles more than r²SCAN's do, so it probably exaggerates differences between layers. The slab's free faces can set its gap. The melt's height is fixed by an assumed volume for each oxide, which the added thickness mostly repeats.", "note": "This is one small glass. Its step scatters from glass to glass by 0.6 to 1.2 V, depending on the layer, so only the mean of many is a prediction. A state's shares are as the DFT code divides it among the atoms, and another division would give other shares.", "zero_of_the_shifts": "The blank only adds HfO₂ to HfO₂, which should shift nothing, yet its vacuum step lies 0.26 ± 0.05 V from that of the stack with no layer, for an unknown cause. So the zero of these shifts is unsure by about that much, and those from the blank were mostly more negative than the measured ones. This layer's mean shift is negative from the blank and positive from the stack with no layer, so the calculation doesn't show which way it moves a threshold.", "threshold_shift_of_all_cells_V": {"mean": -0.006, "standard_error": 0.083, "cells": 126, "mean_from_the_stack_with_no_layer": 0.252}, "r2SCAN": {"vacuum_step_hafnia_less_silica_eV": -0.949, "slab_gap_eV": 3.392, "highest_filled_state_shares": {"O": 0.96, "Si": 0.0, "Hf": 0.04, "B": 0.0, "Zr": 0.0}, "lowest_empty_state_shares": {"O": 0.32, "Si": 0.02, "Hf": 0.52, "B": 0.01, "Zr": 0.13}, "threshold_shift_V": -0.731, "largest_force_left_eV_per_angstrom": 0.08, "dopants": {"B": {"effective_coordination_number": 2.95, "oxygen_bond_angstrom": 1.368, "share_of_its_oxygens_on_Si": 0.12, "share_of_its_oxygens_on_Hf": 0.82}, "Zr": {"effective_coordination_number": 4.83, "oxygen_bond_angstrom": 2.042, "share_of_its_oxygens_on_Si": 0.6, "share_of_its_oxygens_on_Hf": 0.5}}, "Si_O_Si_bridges": 39, "oxygens_on_one_Si": 18, "O_O_bonds": 0}, "structure_from_the_learned_potentials": {"cell_angstrom": [10.5, 10.5, 29.0], "elements": "O O Si O O Si O Si Si O O O Si O O O O O O O O O O Si O O O O O Si Si O Si Si O O O O Si O O O O Si Si O Si Si Si O O Si Si O Si O O O Si O O O Si O Si O O Si O O O Si O O Hf O O O Hf O Hf O O O O O O Hf O O Hf O O O O O Hf O Hf O Hf O Hf O Hf Hf O Hf Hf Hf O Hf O O Hf O O Hf O Hf O Hf O O O O O O O O Hf Hf O Hf O O O O Hf O Hf O O O O O B O O B B O O B O O O Zr O O O B O B Zr", "tags": "101110010000011110111100011001100101111000100010100000101101001000011010121221211211122112111121122211222212222121212122112212211112111222211212111111111111111111111", "positions_angstrom": [[6.39, 1.75, 15.538], [4.267, 9.809, 8.838], [4.507, 1.295, 11.227], [9.453, 7.695, 16.394], [0.738, 2.592, 12.496], [1.011, 0.326, 6.791], [6.202, 9.382, 6.918], [7.924, 9.532, 12.915], [4.406, 6.244, 7.259], [1.91, 1.123, 5.689], [3.037, 5.492, 7.65], [6.726, 3.792, 5.23], [10.164, 8.204, 6.678], [1.132, 6.541, 10.07], [7.723, 8.774, 11.543], [4.29, 10.347, 12.015], [7.938, 2.568, 11.751], [7.624, 4.59, 7.648], [3.042, 8.152, 13.099], [2.698, 4.753, 16.912], [0.312, 4.655, 16.075], [3.27, 1.237, 10.115], [8.337, 10.475, 7.908], [10.288, 6.881, 9.219], [7.386, 8.302, 8.956], [2.095, 4.172, 9.456], [6.156, 6.895, 10.736], [5.408, 3.419, 7.512], [9.9, 5.67, 8.213], [2.909, 9.483, 12.147], [3.234, 7.444, 14.591], [10.489, 1.35, 7.496], [3.357, 1.663, 6.216], [2.32, 5.485, 10.424], [8.288, 2.269, 6.576], [10.358, 9.924, 15.147], [2.16, 4.887, 11.971], [8.152, 10.039, 16.291], [7.549, 7.644, 10.4], [9.252, 4.658, 5.726], [2.946, 2.609, 7.497], [0.332, 9.541, 6.065], [9.96, 9.652, 18.346], [2.288, 4.052, 7.825], [7.985, 3.82, 6.258], [8.599, 2.178, 9.212], [7.306, 2.386, 10.288], [4.647, 9.438, 7.297], [2.844, 10.317, 9.388], [0.233, 6.815, 6.043], [1.908, 10.267, 8.015], [6.268, 4.406, 8.501], [8.918, 1.454, 7.814], [4.84, 5.424, 5.894], [9.063, 8.951, 15.477], [10.433, 8.205, 8.292], [6.696, 10.476, 13.375], [6.578, 3.802, 9.925], [7.622, 9.087, 7.571], [9.021, 6.922, 10.284], [4.16, 0.255, 6.444], [5.475, 5.844, 8.468], [1.156, 4.061, 13.005], [4.175, 7.852, 7.05], [10.364, 5.351, 6.681], [8.543, 8.26, 6.518], [1.026, 4.237, 6.824], [1.499, 5.731, 16.455], [1.749, 10.346, 12.864], [4.233, 2.712, 5.3], [9.06, 0.242, 12.821], [5.255, 3.833, 5.915], [5.268, 7.832, 19.984], [6.688, 0.696, 23.71], [1.46, 9.792, 19.623], [6.691, 4.196, 23.72], [1.437, 0.694, 23.71], [0.107, 0.802, 20.101], [2.732, 9.437, 23.341], [0.994, 6.316, 17.913], [9.766, 7.387, 18.367], [9.458, 2.444, 21.951], [6.004, 2.391, 18.275], [1.69, 10.071, 17.504], [3.718, 8.652, 15.638], [9.129, 7.696, 23.762], [6.736, 5.943, 21.758], [4.25, 4.288, 13.416], [1.246, 1.575, 15.337], [6.733, 9.446, 21.753], [7.161, 1.003, 17.244], [7.939, 0.299, 19.186], [10.298, 4.835, 13.456], [0.48, 7.81, 19.991], [6.737, 2.453, 21.756], [8.369, 8.485, 14.088], [10.049, 2.519, 19.239], [1.485, 5.94, 21.758], [2.735, 2.44, 23.344], [6.689, 7.697, 23.712], [6.283, 9.56, 19.692], [7.808, 3.748, 19.018], [7.984, 9.443, 23.337], [4.205, 9.439, 21.951], [0.071, 0.694, 22.237], [7.985, 2.442, 23.341], [6.352, 3.572, 14.113], [7.985, 5.943, 23.343], [2.733, 5.938, 23.346], [0.07, 7.693, 22.237], [3.878, 7.69, 23.768], [3.695, 9.914, 17.159], [3.883, 4.188, 23.77], [5.704, 10.044, 17.736], [5.319, 7.69, 22.24], [9.057, 1.794, 17.512], [4.207, 5.941, 21.958], [0.14, 0.653, 16.79], [1.436, 7.69, 23.713], [0.074, 4.194, 22.241], [1.841, 6.862, 15.349], [1.852, 5.391, 19.691], [9.129, 0.691, 23.762], [9.456, 9.444, 21.945], [0.966, 2.345, 17.825], [3.877, 0.685, 23.764], [1.487, 2.45, 21.757], [3.404, 8.777, 18.832], [8.608, 5.861, 18.49], [5.343, 0.69, 20.175], [2.529, 2.903, 16.241], [5.324, 4.193, 22.244], [4.401, 2.506, 12.297], [4.027, 2.186, 19.407], [5.499, 3.806, 19.995], [4.209, 2.443, 21.957], [1.483, 9.441, 21.754], [9.132, 4.191, 23.764], [5.318, 0.691, 22.238], [7.983, 4.452, 16.678], [9.222, 4.301, 15.06], [1.44, 4.193, 23.719], [2.281, 3.846, 14.211], [9.457, 5.943, 21.954], [2.78, 0.701, 19.807], [5.149, 5.201, 11.97], [8.736, 9.712, 18.966], [3.761, 6.278, 10.413], [3.62, 1.531, 17.308], [5.719, 2.869, 15.126], [4.03, 7.664, 19.389], [2.818, 3.739, 19.562], [9.121, 2.397, 14.577], [5.03, 6.136, 11.025], [4.108, 6.115, 14.356], [6.022, 1.345, 10.472], [3.421, 6.504, 19.383], [7.496, 1.786, 13.47], [2.368, 9.301, 10.589], [8.145, 8.506, 19.24], [0.105, 4.256, 20.014], [8.106, 4.72, 18.007], [4.433, 3.194, 15.341], [6.455, 3.346, 19.176], [0.358, 0.951, 13.524]]}, "structure_after_r2SCAN": {"cell_angstrom": [10.5, 10.5, 29.0], "elements": "O O Si O O Si O Si Si O O O Si O O O O O O O O O O Si O O O O O Si Si O Si Si O O O O Si O O O O Si Si O Si Si Si O O Si Si O Si O O O Si O O O Si O Si O O Si O O O Si O O Hf O O O Hf O Hf O O O O O O Hf O O Hf O O O O O Hf O Hf O Hf O Hf O Hf Hf O Hf Hf Hf O Hf O O Hf O O Hf O Hf O Hf O O O O O O O O Hf Hf O Hf O O O O Hf O Hf O O O O O B O O B B O O B O O O Zr O O O B O B Zr", "tags": "101110010000011110111100011001100101111000100010100000101101001000011010121221211211122112111121122211222212222121212122112212211112111222211212111111111111111111111", "positions_angstrom": [[6.571, 1.811, 15.475], [4.267, 9.809, 8.838], [4.56, 1.283, 11.19], [9.638, 7.682, 16.275], [0.859, 2.648, 12.44], [1.011, 0.326, 6.791], [6.202, 9.382, 6.918], [8.061, 9.566, 12.863], [4.406, 6.244, 7.259], [1.91, 1.123, 5.689], [3.037, 5.492, 7.65], [6.726, 3.792, 5.23], [10.164, 8.204, 6.678], [1.144, 6.56, 10.05], [7.798, 8.845, 11.484], [4.385, 10.316, 11.938], [7.975, 2.598, 11.724], [7.624, 4.59, 7.648], [3.133, 8.141, 13.018], [2.883, 4.757, 16.805], [0.461, 4.652, 16.014], [3.298, 1.248, 10.099], [8.337, 10.475, 7.908], [10.288, 6.881, 9.219], [7.386, 8.302, 8.956], [2.12, 4.192, 9.456], [6.165, 6.968, 10.764], [5.408, 3.419, 7.512], [9.9, 5.67, 8.213], [2.993, 9.478, 12.095], [3.396, 7.447, 14.496], [10.489, 1.35, 7.496], [3.357, 1.663, 6.216], [2.357, 5.533, 10.388], [8.288, 2.269, 6.576], [10.562, 9.928, 15.061], [2.251, 4.95, 11.936], [8.355, 10.053, 16.168], [7.572, 7.67, 10.401], [9.252, 4.658, 5.726], [2.946, 2.609, 7.497], [0.332, 9.541, 6.065], [10.182, 9.624, 18.198], [2.288, 4.052, 7.825], [7.985, 3.82, 6.258], [8.599, 2.178, 9.212], [7.323, 2.396, 10.276], [4.647, 9.438, 7.297], [2.851, 10.332, 9.378], [0.233, 6.815, 6.043], [1.908, 10.267, 8.015], [6.268, 4.406, 8.501], [8.918, 1.454, 7.814], [4.84, 5.424, 5.894], [9.266, 8.955, 15.371], [10.433, 8.205, 8.292], [6.834, 10.497, 13.36], [6.586, 3.802, 9.918], [7.622, 9.087, 7.571], [9.028, 6.918, 10.284], [4.16, 0.255, 6.444], [5.475, 5.844, 8.468], [1.274, 4.112, 12.966], [4.175, 7.852, 7.05], [10.364, 5.351, 6.681], [8.543, 8.26, 6.518], [1.026, 4.237, 6.824], [1.679, 5.719, 16.341], [1.899, 10.396, 12.836], [4.233, 2.712, 5.3], [9.194, 0.275, 12.769], [5.255, 3.833, 5.915], [5.537, 7.774, 19.853], [6.984, 0.65, 23.573], [1.738, 9.748, 19.503], [6.988, 4.149, 23.583], [1.733, 0.647, 23.573], [0.374, 0.744, 19.959], [3.029, 9.39, 23.204], [1.206, 6.325, 17.792], [9.989, 7.378, 18.248], [9.754, 2.397, 21.814], [6.249, 2.387, 18.189], [1.947, 10.062, 17.401], [3.918, 8.649, 15.516], [9.426, 7.649, 23.625], [7.032, 5.896, 21.621], [4.356, 4.297, 13.338], [1.443, 1.583, 15.25], [7.029, 9.399, 21.616], [7.393, 1.016, 17.145], [8.181, 0.284, 19.07], [10.42, 4.892, 13.412], [0.739, 7.774, 19.862], [7.034, 2.406, 21.619], [8.556, 8.497, 13.987], [10.264, 2.477, 19.171], [1.781, 5.893, 21.621], [3.031, 2.393, 23.207], [6.985, 7.65, 23.574], [6.527, 9.52, 19.555], [8.054, 3.733, 18.955], [8.281, 9.396, 23.2], [4.501, 9.392, 21.814], [0.367, 0.647, 22.1], [8.282, 2.395, 23.204], [6.494, 3.624, 14.039], [8.282, 5.896, 23.206], [3.03, 5.891, 23.209], [0.366, 7.646, 22.1], [4.174, 7.643, 23.631], [3.949, 9.917, 17.034], [4.179, 4.142, 23.633], [5.957, 10.038, 17.605], [5.615, 7.644, 22.103], [9.292, 1.792, 17.417], [4.504, 5.894, 21.82], [0.375, 0.636, 16.718], [1.733, 7.643, 23.576], [0.37, 4.147, 22.104], [2.012, 6.855, 15.242], [2.099, 5.369, 19.543], [9.426, 0.644, 23.624], [9.753, 9.397, 21.808], [1.197, 2.32, 17.742], [4.174, 0.638, 23.627], [1.784, 2.403, 21.62], [3.712, 8.76, 18.684], [8.844, 5.848, 18.405], [5.618, 0.656, 20.046], [2.706, 2.882, 16.199], [5.62, 4.146, 22.107], [4.46, 2.483, 12.269], [4.276, 2.158, 19.33], [5.751, 3.801, 19.91], [4.506, 2.396, 21.82], [1.78, 9.394, 21.617], [9.429, 4.144, 23.627], [5.615, 0.644, 22.101], [8.126, 4.456, 16.62], [9.36, 4.333, 15.006], [1.737, 4.146, 23.582], [2.403, 3.894, 14.16], [9.754, 5.896, 21.817], [3.052, 0.652, 19.7], [5.171, 5.158, 11.816], [8.975, 9.696, 18.845], [3.776, 6.362, 10.365], [3.855, 1.515, 17.222], [5.872, 2.913, 15.053], [4.306, 7.631, 19.25], [3.085, 3.725, 19.399], [9.298, 2.427, 14.515], [5.044, 6.176, 10.96], [4.292, 6.133, 14.256], [6.062, 1.339, 10.433], [3.656, 6.494, 19.248], [7.638, 1.803, 13.452], [2.381, 9.311, 10.569], [8.385, 8.492, 19.137], [0.378, 4.206, 19.883], [8.313, 4.718, 17.943], [4.576, 3.193, 15.262], [6.702, 3.33, 19.095], [0.499, 1.005, 13.465]]}, "run_times": ["melt and quench of 2 cells with the learned potential PET-MAD, 64 runs (165 atoms): 2,003 to 8,393 s each on 4 vCPUs (AMD EPYC, Intel Xeon).", "r²SCAN relaxation, 128 runs (165 atoms): 113 to 844 s each on 16 vCPUs (AMD EPYC, Intel Xeon).", "HSE06 single point, 4 runs (165 atoms): 447 to 680 s each on 16 vCPUs (AMD EPYC, Intel Xeon)."]}